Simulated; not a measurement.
{"formula": "C17H15N2O2", "space_group": "Cc", "property": "orbital make-up of the electronic states", "method": {"name": "r²SCAN+rVV10, with Löwdin's projections of the states", "program": "our DFT code", "known_error": "In our tests on 61 crystals, our DFT code and VASP agreed within 0.05 eV on a centre and 1 point on a share nine times in ten, but another choice of orbitals often changes a share by 10 to 60% of itself, and typically moves a centre by 0.1 eV, or by 0.3 for an early metal's d and 0.7 for a metal's p."}, "notes": ["Our DFT code projects the states on free atoms' orbitals, made orthogonal by Löwdin's method, and our own script averages over energy, so counts and shares are approximate.", "A shell's centre is the mean energy of the middle 80% of its filled states, over all its element's atoms, and its marks are the means around their 10% and 90% points. Its count includes its share of the bonds, so a formally empty shell has one too.", "Energies are from the valence-band top, and states are counted down to −12 eV. A shell may have gaps between its marks, so its centre is a mean and needn't be a level. Weight in a distant band can pull a mark far out, and the centre too.", "The shares of the highest filled and the lowest empty state are means over any states that are degenerate with them. Those within 0.3 eV can differ, since a flatter band nearby can outweigh that state.", "The rest of the states lies in shells that aren't named, such as most elements' outer s, or in no orbital, as between the atoms.", "The remaining notes are on the crystal's structure and ground state.", "r²SCAN+rVV10 can choose the wrong magnetic order, or give one to a crystal that really has none."], "caution": "Some of these results are doubtful; see the notes after them.", "structure": {"cell": {"a": 29.667, "b": 7.016, "c": 6.094, "beta": 90.49}, "sites": [["C", "4a", 0, 0.1505, 0], ["C", "4a", 0.0294, 0.3355, 0.2648], ["C", "4a", 0.0447, 0.176, 0.9528], ["C", "4a", 0.0633, 0.294, 0.12], ["C", "4a", 0.1403, 0.1706, 0.5625], ["C", "4a", 0.1941, 0.2541, 0.8371], ["C", "4a", 0.2027, 0.3405, 0.0402], ["C", "4a", 0.2292, 0.1669, 0.7234], ["C", "4a", 0.2456, 0.3384, 0.1301], ["C", "4a", 0.2724, 0.1678, 0.8121], ["C", "4a", 0.2809, 0.2532, 0.0152], ["C", "4a", 0.3646, 0.2424, 1.0023], ["C", "4a", 0.3685, 0.3158, 0.7901], ["C", "4a", 0.403, 0.1737, 0.111], ["C", "4a", 0.4099, 0.318, 0.688], ["C", "4a", 0.4445, 0.1774, 1.009], ["C", "4a", 0.4483, 0.2485, 0.7954], ["H", "4a", 0.0299, 0.4229, 0.41], ["H", "4a", 0.0616, 0.115, 0.8136], ["H", "4a", 0.0974, 0.3462, 0.1305], ["H", "4a", 0.1051, 0.2016, 0.5274], ["H", "4a", 0.1451, 0.0165, 0.5777], ["H", "4a", 0.1613, 0.2244, 0.4292], ["H", "4a", 0.1753, 0.4113, 0.1237], ["H", "4a", 0.2236, 0.0981, 0.5666], ["H", "4a", 0.2525, 0.4024, 0.2884], ["H", "4a", 0.2992, 0.0985, 0.7234], ["H", "4a", 0.3396, 0.3734, 0.7037], ["H", "4a", 0.3998, 0.1188, 0.276], ["H", "4a", 0.4115, 0.3744, 0.5231], ["H", "4a", 0.4739, 0.127, 0.0978], ["H", "4a", 0.4744, 0.4297, 0.4149], ["O", "4a", 0.1509, 0.2645, 0.7639], ["O", "4a", 0.3254, 0.2475, 0.3288], ["N", "4a", 0.3238, 0.2468, 0.118], ["N", "4a", 0.4905, 0.2526, 0.6913]], "relaxed_in": "r²SCAN+rVV10", "starting_structure": "a measured one from the Crystallography Open Database"}, "values": {"filled_shells": {"C 2p": {"electrons_per_atom": 2.8, "centre_eV": -5.9, "lower_mark_eV": -10.2, "upper_mark_eV": -1.9}, "H 1s": {"electrons_per_atom": 0.7, "centre_eV": -7.02, "lower_mark_eV": -10.6, "upper_mark_eV": -4.5}, "O 2p": {"electrons_per_atom": 4.3, "centre_eV": -4.79, "lower_mark_eV": -8.8, "upper_mark_eV": -1.6}, "N 2p": {"electrons_per_atom": 2.7, "centre_eV": -6.91, "lower_mark_eV": -10.4, "upper_mark_eV": -1.8}}, "shares_within_0.3_eV_of_the_valence_band_top_percent": {"C 2p": 45, "O 2p": 27, "N 2p": 26, "H 1s": 1, "the rest": 2}, "shares_within_0.3_eV_of_the_conduction_band_bottom_percent": {"C 2p": 39, "O 2p": 34, "N 2p": 24, "H 1s": 1, "the rest": 3}, "shares_of_the_highest_filled_state_percent": {"C 2p": 46, "O 2p": 27, "N 2p": 25, "H 1s": 1, "the rest": 2}, "shares_of_the_lowest_empty_state_percent": {"C 2p": 40, "O 2p": 33, "N 2p": 24, "H 1s": 1, "the rest": 3}, "other_spins_edge_below_the_valence_band_top_eV": 0.92, "other_spins_edge_above_the_conduction_band_bottom_eV": 1.28, "top_and_bottom_have_opposite_spins": true}, "ground_state": {"method": "r²SCAN+rVV10", "program": "our DFT code", "energy_above_hull_meV_per_atom": 271, "magnetic_order": "ferromagnetic", "kind_of_order_is_decided_in_this_method": false}, "notes_on_the_results": {"notes": ["What a shell has below the lowest energy that is counted, as in the 2s bands of N, O and F, is left out, so its count can be short. That limit may run through a band here, so the marks and centres of C 2p, H 1s and N 2p may depend on it.", "The remaining notes are on the crystal's structure and ground state.", "Its volume ends 7% smaller than in the measured structure from which it began. The calculation leaves out thermal and zero-point expansion.", "The magnetic order is undecided, since the lowest states are too close to rank with confidence.", "The gap depends on the order: in r²SCAN+rVV10 and on the same k-points, another state, with opposed spins and no net moment, has a gap that is 0.07 eV wider.", "Where a spin is spread over several atoms, as here, the gap in r²SCAN+rVV10 was typically about half of HSE06's in our tests."]}, "run_times": {"this_property": ["Our DFT code, r²SCAN+rVV10 single point with density of states (72 atoms, 4×4×4 k-mesh, 576-point k-mesh for the density of states, spin-polarised): 21 min on 16 vCPUs (Intel Xeon)."]}}